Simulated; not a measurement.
{"formula": "Cr5S6", "space_group": "P-31c", "property": "electric field gradients and quadrupole couplings", "method": {"name": "r²SCAN", "program": "dft", "known_error": "In our tests on 74 crystals, none a known magnet or with a U, 83 quadrupole couplings lay typically 10% from the measured ones, but small ones can be far off, and in four salts with nearly degenerate d orbitals Fe's Mössbauer splittings were mostly 1.6 to 3 times too large."}, "notes": ["The gradients are for atoms at rest. Vzz is the tensor's principal value of largest size. A coupling is the size of eQVzz/h, for the isotope's tabulated quadrupole moment Q (Stone, IAEA, INDC(NDS)-0833, 2021). A site's number counts its element's sites in the structure's order.", "The gradients are those of the magnetic state, whose order, uneven filling of the orbitals or slight distortion can give a site a gradient or an asymmetry that the structure's symmetry forbids. Where it makes a site's atoms differ, the largest is given. An NQR line leaves out the hyperfine field of that order, which would split it.", "The remaining notes are on the crystal's structure and ground state.", "Without a U, r²SCAN can turn an insulating sulfide or selenide with moments into a metal, as r²SCAN did GaV₄S₈ in our tests, though most such metals had no gap in HSE06 either.", "r²SCAN can give a metal moments that are too large, or that the real one lacks, and can choose the wrong order.", "r²SCAN's large moments on Cr made several metals' volumes over 5% too large in our tests."], "caution": "The crystal's structure or ground state is in some doubt; see the notes after the results.", "values": {"sites": {"Cr1": {"Vzz_1e21_V_per_m2": -1.03, "asymmetry": 0.0, "isotope": "53Cr", "quadrupole_coupling_size_MHz": 3.73, "highest_NQR_line_MHz": 1.86}, "Cr2": {"Vzz_1e21_V_per_m2": -0.87, "asymmetry": 0.0, "isotope": "53Cr", "quadrupole_coupling_size_MHz": 3.14, "highest_NQR_line_MHz": 1.57}, "Cr3": {"Vzz_1e21_V_per_m2": -1.23, "asymmetry": 0.0, "isotope": "53Cr", "quadrupole_coupling_size_MHz": 4.46, "highest_NQR_line_MHz": 2.23}, "Cr4": {"Vzz_1e21_V_per_m2": -0.41, "asymmetry": 0.0, "isotope": "53Cr", "quadrupole_coupling_size_MHz": 1.49, "highest_NQR_line_MHz": 0.747}, "S": {"Vzz_1e21_V_per_m2": -3.22, "asymmetry": 0.28, "Vzz_axis": "at 60° to its shortest bond (to Cr)", "isotope": "33S", "quadrupole_coupling_size_MHz": 5.41, "highest_NQR_line_MHz": 2.74}}}, "structure": {"cell": {"a": 6.026, "c": 11.624}, "sites": [["Cr", "2a", 0, 0, 0.25], ["Cr", "2b", 0, 0, 0], ["Cr", "2c", "1/3", "2/3", 0.25], ["Cr", "4f", "1/3", "2/3", -0.0075], ["S", "12i", 0.0093, 0.3382, 0.1195]], "relaxed_in": "r²SCAN", "starting_structure": "a measured one from the Crystallography Open Database"}, "ground_state": {"method": "r²SCAN", "program": "dft", "energy_above_hull_meV_per_atom": 0, "magnetic_order": "ferrimagnetic"}, "notes_on_the_results": {"notes": ["By Löwdin's projections, S's p orbital along the axis of Vzz holds 1.63 electrons, and the two across it 1.57 each on average. These counts move charge from anions to cations, so they compare only between sites with like neighbours, and to about 0.03 electron. In our tests an imbalance of under 0.2 electron followed the gradient poorly.", "At Cr1, Cr2, Cr3 and Cr4, a coarser mesh of k-points may change the gradient by up to a quarter, or by 0.04 × 10²¹ V/m² where it is small.", "The remaining notes are on the crystal's structure and ground state.", "The Cr ions lie on a symmetry axis and, by a rough count from the net moment, may have their d level partly filled, and no run started from a Jahn–Teller distortion that alternates from ion to ion. So r²SCAN could have missed a gap that needs such a distortion, or an order of the orbitals or charges."]}, "run_times": {"this_property": ["r²SCAN single point with electric field gradients, 2 runs (22 atoms, spin-polarised): 42 s (320 k-points) and 73 s (600 k-points) on 16 vCPUs (AMD EPYC).", "r²SCAN single point (22 atoms, 320 k-points, spin-polarised): 66 s on 16 vCPUs (AMD EPYC).", "Together these used 48 vCPU-minutes."]}}